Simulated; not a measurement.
{"formula": "Ba2ZrF8", "space_group": "Pnma", "property": "surface energy and band edges", "of": {"face": "(0 1 1)", "termination": "F, with Ba at 0.18 Å, F at 0.37 Å, F at 0.87 Å and 2 F at 1.05 Å beneath it as cut"}, "method": {"name": "r²SCAN on a slab, with HSE06 for the band edges that are marked so", "program": "dft", "known_error": "In our tests on ten faces, ionisation energies were on average 0.4 eV off in HSE06 and 0.8 in r²SCAN, and up to 1.1 and 1.7 too low (MgO), and seven faces' affinities 0.3 and 0.4 eV off on average, and up to 0.9 and 1.2; the surface energy is untested."}, "notes": ["The band edges are the crystal's own, and leave out the face's states in the gap.", "The slab is bare and stoichiometric. A learned potential (PET-OMat) chose its cut and starting positions, from which r²SCAN relaxed it, with its middle held. A reconstruction may have been missed.", "The remaining notes are on the crystal's structure and ground state.", "The gap of a halide in r²SCAN is typically 25 to 35% too narrow, by our tests."], "caution": "Some of these results are doubtful; see the notes after them.", "structure": {"cell": {"a": 9.696, "b": 5.609, "c": 11.921}, "sites": [["Ba", "4c", 0.0547, 0.25, 0.1604], ["Ba", "4c", 0.1389, 0.25, 0.5585], ["Zr", "4c", 0.2574, 0.25, 0.8586], ["F", "4c", 0.3524, 0.25, 0.0254], ["F", "4c", 0.3649, 0.25, 0.692], ["F", "8d", 0.0923, 0.0115, 0.363], ["F", "8d", 0.1428, 0.0153, 0.9621], ["F", "8d", 0.1575, 0.0103, 0.7539]], "relaxed_in": "r²SCAN", "starting_structure": "a calculated one from the Materials Project", "slab": {"atoms": 176, "thickness_A": 20.3, "surface_cell": {"a": 9.7, "b": 13.17, "gamma": 90.0}}}, "values": {"surface_energy_J_per_m2": 0.49, "ionisation_energy_eV": 7.64, "electron_affinity_eV": 0.73, "ionisation_energy_hse06_eV": 8.72, "electron_affinity_hse06_eV": 0.25, "gap_at_face_eV": 6.77, "filled_surface_states_above_valence_top_eV": 0.14, "tensile_surface_stress_averaged_over_directions_N_per_m": -0.1, "outer_atoms_move_out_from_slab_middle_A": {"F": -0.23}}, "ground_state": {"method": "r²SCAN", "program": "dft", "energy_above_hull_meV_per_atom": 0, "magnetic_order": "none"}, "notes_on_the_results": {"notes": ["The gap is wider than any in our tests, so the band edges may be off by more than in those.", "The cut breaks 21.9 Ba–F (2.72 to 2.94 Å) bonds per nm², besides 3.1 Ba–F (3.34 Å) contacts, for the two new faces together."]}, "run_times": {"this_property": ["The learned potential PET-OMat, first guess at the structure, which DFT may not use (44 atoms): 7 s on 4 vCPUs (AMD EPYC).", "The learned potential PET-OMat, screening and relaxations of candidate slabs, 5 runs: from 7 s (at most 128 atoms) to 12 min (at most 200 atoms, 9 faces) on 16 vCPUs, summing to 25 min.", "r²SCAN relaxation in a fixed cell, 8 runs (cell with vacuum): from 12 s (44 atoms, 6 k-points, 6 steps) to 3.1 min (176 atoms, 4 k-points, 4 steps) on 16 vCPUs, summing to 7.6 min.", "r²SCAN single point, 12 runs: from 12 s (44 atoms, 12 k-points, cell with vacuum) to 2.2 min (132 atoms, 6 k-points, cell with vacuum) on 16 vCPUs, summing to 9.4 min.", "r²SCAN single point, 3 runs (44 atoms): from 34 s to 39 s (both of those: 6 k-points, cell with vacuum) on 4 vCPUs (Intel Xeon), summing to 1.8 min.", "r²SCAN single point with band energies, 4 runs (cell with vacuum): from 71 s (88 atoms, 12 k-points, bands at 18 k-points) to 5.3 min (176 atoms, 6 k-points, bands at 12 k-points) on 16 vCPUs (Intel Xeon), summing to 13 min.", "r²SCAN single point with band energies, 2 runs (44 atoms, bands at 1 k-point): 35 s (8 k-points) and 43 s (18 k-points) on 4 vCPUs (Intel Xeon).", "HSE06 single point with band energies (44 atoms, 8 k-points, bands at 3 k-points): 30 s on 32 vCPUs (Intel Xeon).", "HSE06 single point, 4 runs (cell with vacuum): from 44 s (44 atoms, 6 k-points) to 3.4 min (88 atoms, 6 k-points) on 16 vCPUs, summing to 7.2 min.", "Together these used 17 vCPU-hours.", "These runs were for 4 cuts of its faces together."]}}